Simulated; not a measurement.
{"formula": "CaAuSb", "space_group": "R3m", "property": "optical response and colour of a metal", "method": {"name": "r²SCAN+rVV10", "program": "dft", "known_error": "In our tests on 21 metals, its reflectance near 633 nm missed the measured one by 4 percentage points in the median, but by 19 to 28 in copper, TiN and AuAl₂, and in an earlier test by 38 in VN."}, "notes": ["The spectrum is that of independent particles, without local fields or spin–orbit coupling. The free electrons' damping isn't calculated, but taken as 0.1 eV. The transitions between bands are smeared by 0.1 eV, and their lifetimes, which would smooth peaks and dips, are left out.", "A reflectance is a flat surface's at normal incidence, and the colour is that of its mirror reflection in daylight. They and ε are means over polarisations. The film is free-standing and has that mean ε, and the sunlight is AM1.5G. The sphere is far smaller than the wavelength, and a value for a range is a mean over photon energy. The dip is the lowest clear local minimum from 390 to 750 nm, and its place is only rough.", "r²SCAN+rVV10 puts the filled d bands of Au too high, so any transitions from them begin too low, in a true metal by some tenths of an eV.", "The lowest plasmon is taken as the first energy at which ε₁ rises through zero with an ε₂ under 2, or under 5 if that zero is sharp. The strongest peak of energy loss can lie far higher. Over 8 eV ε₁ often grazes zero, so the plasmon can be many eV wide, and another zero could have counted. Its energy hasn't been tested against measurement."], "structure": {"cell": {"a": 4.633, "c": 24.812}, "sites": [["Ca", "3a", 0, 0, 0], ["Ca", "3a", 0, 0, 0.1643], ["Au", "3a", 0, 0, 0.2827], ["Au", "3a", 0, 0, 0.7579], ["Sb", "3a", 0, 0, 0.409], ["Sb", "3a", 0, 0, 0.582]], "relaxed_in": "r²SCAN+rVV10", "starting_structure": "a calculated one from the Alexandria database"}, "values": {"unscreened_plasma_energy_of_free_electrons_eV": 1.86, "least_unscreened_plasma_energy_over_polarisations_eV": 1.44, "polarisation_of_plasmon_and_onset": "across c", "lowest_plasmon_eV": 12.43, "interband_onset_eV": null, "reflectance_percent": {"450 nm": 43, "550 nm": 45, "633 nm": 44, "650 nm": 44}, "permittivity_at_633_nm": {"ε1": 10, "ε2": 15}, "dip_in_reflectance": {"wavelength_nm": 440, "reflectance_percent": 43}, "interband_ε2": {"0.5 eV": 12, "0.75 eV": 8.5, "1 eV": 5.2, "1.25 eV": 10, "1.5 eV": 18, "2 eV": 15, "3 eV": 14, "5 eV": 6.9}, "colour_CIELAB": {"L*": 73, "a*": -2, "b*": 1, "C*": 2}, "sunlight_absorbed_by_an_opaque_piece_percent": 56, "daylight_through_a_10_nm_film_percent": 27, "width_of_hyperbolic_range_eV": 0.0, "absorption_of_a_small_sphere_in_water_um2_per_um3": {"400 to 700 nm": 12, "700 to 1350 nm": 3.2}, "mean_interband_ε2_from_800_to_2500_nm": 9.9}, "ground_state": {"method": "r²SCAN+rVV10", "program": "dft", "energy_above_hull_meV_per_atom": 57, "magnetic_order": "none"}, "notes_on_the_results": {"notes": ["The free electrons' plasma energy is 1.86 eV (2.0 across c and 1.4 along c). The plasmon is given for light polarised across c, where the crystal conducts best. That polarisation's ε₁ first rises through zero at 0.36 eV, but with an ε₂ of 22 that is too damped to count as a plasmon. The lowest zero that is sharp, or has little loss, is the plasmon at 12.43 eV.", "Up to 8 eV, the mean ε₂ of the transitions between bands has local peaks of 12 at 0.5 eV and 18 at 1.6 eV. For light polarised across c, the ε₂ of the transitions between bands is already over 1 at 0.3 eV, the lowest energy that is looked at, so no onset is given. A clear window, in which it stays under 1 just above the plasmon, is looked for only where the plasmon lies under 5 eV.", "At 633 nm, depending on the polarisation, it reflects 46% across c and 39% along c, a contrast of 8 points by the unrounded values.", "The absorption of a small sphere of it in water has no strong, clear peak between 0.5 and 5 eV, but rises to 65 μm² per μm³ by 5 eV. The sphere's plasmon needs ε₁ near −3.5 and a small ε₂.", "From 4.08 eV to 5.22 eV, ε₁ is negative for one polarisation and positive for another, and that is the widest of several such stretches. But to count as hyperbolic it has to be larger in size than ε₂ in both, and no such range is 0.05 eV wide. Within that stretch it comes nearest at 5.01 eV, where ε is −2.5 + 6.9i across c and 2.5 + 7.0i along c.", "The remaining notes are on the crystal's structure and ground state.", "The crystal lies 57 meV per atom above another structure of this formula, one from OQMD in space group P6_3mc.", "Another structure of this formula, a measured one (COD 1510062) in space group P6_3/mmc, lies 46 meV per atom below the crystal."]}, "run_times": {"this_property": ["r²SCAN+rVV10 single point with independent-particle optics (6 atoms, 400 k-points, 98 bands, k·p interpolation between the k-points): 1.9 min on 4 vCPUs (Intel Xeon)."]}}